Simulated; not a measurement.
{"formula": "La12Ni5Bi", "space_group": "Immm", "property": "Bader charges", "method": {"name": "r²SCAN, with Bader's analysis of the density", "program": "our DFT code", "known_error": "In our tests on over 100 crystals, our DFT code's and VASP's mean charges of an element differed by 0.01 e in the median, and by about 0.3 e at most, in perchlorates, where our DFT code's match a calculation with all the electrons."}, "notes": ["Sites are numbered by element in the order of the structure's list, and are given only where an element's atoms differ by 0.05 e or more.", "A Bader charge is not an oxidation state: in a salt it's usually smaller, and in an alloy it also counts how the atoms share the space.", "Our own script averages the atoms' charges, and gives any maximum of the density on a bond between two like atoms of a non-metal or metalloid to those atoms.", "Electrons between the atoms, as in an electride, count as an atom's unless the density has a maximum there.", "The values leave out spin–orbit coupling."], "values": {"mean_charges_e": {"La": 0.79, "Ni": -1.54, "Bi": -1.76}, "charges_of_unlike_sites_e": {"La1": 0.62, "La2": 0.85, "La3": 0.9, "Ni1": -1.74, "Ni2": -1.45, "Ni3": -1.53}, "mean_basin_volumes_Å3": {"La": 29.8, "Ni": 24.4, "Bi": 48.0}}, "structure": {"cell": {"a": 9.743, "b": 10.147, "c": 10.685}, "sites": [["La", "8l", 0, 0.1864, 0.1919], ["La", "8m", 0.3154, 0, 0.325], ["La", "8n", 0.3091, 0.1775, 0], ["Ni", "2a", 0, 0, 0], ["Ni", "4g", 0, 0.3682, 0], ["Ni", "4j", 0.5, 0, 0.124], ["Bi", "2c", 0.5, 0.5, 0]], "relaxed_in": "r²SCAN", "starting_structure": "a calculated one from the Alexandria database"}, "ground_state": {"method": "r²SCAN", "program": "our DFT code", "energy_above_hull_meV_per_atom": 16, "magnetic_order": "none"}, "run_times": {"this_property": ["Our DFT code, r²SCAN single point with Bader charges (18 atoms, 192 k-points): 35 s on 16 vCPUs (Intel Xeon)."]}}